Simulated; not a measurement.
{"formula": "RbH2PO4", "space_group": "I-42d", "property": "relaxed structure and ground state", "method": {"name": "RPBE", "program": "dft", "in_general": "The crystal is relaxed with density functional theory in a plane-wave PAW code, using RPBE, a GGA functional, with spin. DFT starts from a learned potential's guess (PET-MAD or PET-OMat) where that lies near the starting structure, and from the starting structure too where the guess goes far. A few collinear magnetic orders are tried wherever a moment survives, and the relaxation keeps the starting symmetry unless such an order lowers it. All this is at 0 K, for perfectly ordered crystals, without zero-point energy, spin–orbit coupling, a Hubbard U or long-range dispersion forces.", "caveats": ["In the real crystal, the H of each of the shortest hydrogen bonds lies in one of two places at random. Here it lies midway between them."]}, "values": {"volume_Å3_per_atom": 14.75, "density_g_per_cm3": 2.57, "formation_energy_eV_per_atom": -1.686, "band_gap_eV": 5.3, "least_direct_gap_eV": 5.31, "magnetic_order": "none"}, "structure": {"cell": {"a": 7.889, "c": 7.583}, "sites": [["Rb", "4a", 0, 0, 0], ["H", "8d", 0.3767, 0.25, 0.125], ["P", "4b", 0, 0, 0.5], ["O", "16e", 0.0964, 0.631, 0.8689]], "relaxed_in": "RPBE", "starting_structure": "a calculated one from the Materials Project", "before_relaxation": {"space_group": "I-42d", "cell": {"a": 7.63, "c": 7.481}, "sites": [["Rb", "4a", 0, 0, 0], ["H", "8d", 0.3651, 0.25, 0.125], ["P", "4b", 0, 0, 0.5], ["O", "16e", 0.0918, 0.6406, 0.8681]]}}, "notes_on_the_results": {"notes": ["Relaxed RbH₂PO₄: space group I-42d, 16 atoms in the primitive cell, 14.75 Å³ per atom, 2.57 g/cm³", "Neighbours: Rb has 8 O (4 at 3.16 and 4 at 3.17 Å). H has 2 O at 1.21 Å (174° apart). P has 4 O at 1.57 Å. O has 1 H at 1.21 Å, 1 P at 1.57 Å and 2 Rb at 3.16 and 3.17 Å.", "Formation energy: −1.686 eV per atom, from bcc Rb (space group Im-3m), H₂ molecules, black P (space group Cmce; measured enthalpies start from red P or else from white P, which lies higher) and O₂ molecules.", "Magnetism: no moments survive from a start with parallel spins.", "Band gap (RPBE): 5.30 eV, indirect, from a point near k = (0.33, 0.33, 0) to Γ. The least direct gap is 5.31 eV, at Γ. Here k is in the reciprocal axes of the conventional cell."]}, "run_times": {"this_calculation": ["The learned potential PET-MAD, first guess at the structure, which DFT may not use (16 atoms): 11 s on 4 vCPUs (AMD EPYC).", "RPBE single point, 2 runs (16 atoms): 10 s (192 k-points) and 13 s (45 k-points, spin-polarised) on 4 vCPUs (Intel Xeon).", "RPBE relaxation (16 atoms, 45 k-points, 10 steps): 42 s on 4 vCPUs (Intel Xeon).", "RPBE single point with band energies, 2 runs (16 atoms, 45 k-points): 6 s (bands at 11 k-points) and 14 s (bands at 35 k-points) on 4 vCPUs.", "Together these used 6.4 vCPU-minutes."]}}